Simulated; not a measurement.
{"formula": "GeO2", "space_group": "C2/c", "property": "spin–orbit splittings at the band edges", "method": {"name": "r²SCAN with spin–orbit coupling", "program": "dft", "known_error": "In our tests on 11 semiconductors with no atom heavier than tellurium, r²SCAN's split-off energies were typically 5% under the measured ones (in Carrier and Wei, arXiv:cond-mat/0403409), while its gaps are usually too narrow, and its spin splittings have had only one test against measurement (Sakano et al., arXiv:1205.3005)."}, "notes": ["The bands, and so the gap, were made self-consistent with spin–orbit coupling, with no atom moved.", "The crystal has an inversion, which with time reversal keeps every level twofold, so no band's spins are split.", "Coordinates of k are in the reciprocal axes of the conventional cell.", "The remaining notes are on the crystal's structure and ground state.", "The gap in r²SCAN is typically 20 to 30% too narrow, by our tests."], "values": {"r²SCAN_gap_without_the_coupling_eV": 3.94, "r²SCAN_gap_with_the_coupling_eV": 3.94, "valence_top_at": "near k = (0.58, 0.08, 0)", "conduction_bottom_at": "Γ", "valence_spin_splitting_meV": 0, "valence_spin_splitting_coefficient_α_eV_Å": 0, "conduction_spin_splitting_meV": 0, "conduction_spin_splitting_coefficient_α_eV_Å": 0}, "measured": ["Measured on GeO2 (rutile, P42/mnm): band gap 4.68 eV.", "Measured on GeO2 (rutile, P42/mnm): optical gap 5.35 eV (direct-allowed transition).", "Measured on GeO2 (amorphous): optical gap 5.6 eV (absorption edge, fused glass)."], "structure": {"cell": {"a": 7.394, "b": 13.134, "c": 7.362, "beta": 118.06}, "sites": [["Ge", "8f", 0.1822, 0.1379, 0.0685], ["Ge", "8f", 0.2132, 0.4094, 0.4523], ["O", "4c", 0.25, 0.25, 0], ["O", "4e", 0, 0.3542, 0.25], ["O", "8f", 0.0758, 0.1095, 0.5907], ["O", "8f", 0.1753, 0.4597, 0.9668], ["O", "8f", 0.2445, 0.1548, 0.3258]], "relaxed_in": "r²SCAN", "starting_structure": "a calculated one from the Alexandria database"}, "ground_state": {"method": "r²SCAN", "program": "dft", "energy_above_hull_meV_per_atom": 89, "magnetic_order": "none"}, "notes_on_the_results": {"notes": ["Without the coupling, neither edge is a threefold level that lies clear of the other bands, so no split-off energy is given.", "The remaining notes are on the crystal's structure and ground state.", "The crystal lies 89 meV per atom above another structure of this formula, one from the Materials Project in space group P4_2/mnm."]}, "run_times": {"this_property": ["r²SCAN+SOC single point with band energies (24 atoms, 3×3×3 k-mesh, with a search for the band edges over many further k-points): 10 s on 16 vCPUs (AMD EPYC)."]}}